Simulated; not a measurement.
{"formula": "Sc2VInN", "space_group": "P4/mmm", "property": "magnetic ground state among collinear orders", "method": {"name": "r²SCAN", "program": "dft", "known_error": "On metals of V to Ni other than oxides and halides in our tests, it told rightly whether a magnet has a net moment or is an antiferromagnet in 82 of 96, made strong magnets' net moments 14% too large on average, and gave moments to 13 of 22 that have no magnetic order. Its competing phases and elements may have used any of our builds. Put on one zero, their energies agreed within 0.13 meV per atom in nine of ten, but about one magnetic run in fifty ended in another state."}, "notes": ["The moments are spins alone, and a site's is that within a sphere whose radius is about 0.4 of its atom's shortest bond.", "Plain r²SCAN's moments in the antiferromagnetic metals that we tested were about right where the measured ones are large, but 1 to 2 μB too high where those are about 2 μB or less. Plain r²SCAN also gives moments, small or large, to many metals that have no magnetic order."], "caution": "Some of these results are doubtful; see the notes after them.", "values": {"magnetic_order": "antiferromagnetic", "kind_of_order_is_decided_in_this_method": true, "net_moment_μB_per_formula_unit": 0.0, "site_moments_μB": {"V": [1.71, -1.71], "In": [0.04, -0.04]}, "list_of_orders": [{"order": "the ground state's order (spins opposed in all of the V–V pairs at 4.06 Å, none at 4.49 Å and none at 6.35 Å)", "energy_meV_per_magnetic_atom": -105}, {"order": "spins opposed in all of the V–V pairs at 4.06 Å, half at 4.49 Å and half at 6.35 Å", "energy_meV_per_magnetic_atom": -100}, {"order": "spins opposed in all of the V–V pairs at 4.06 Å, 1/4 at 4.49 Å and half at 6.35 Å", "energy_meV_per_magnetic_atom": -92}, {"order": "spins opposed in all of the V–V pairs at 4.06 Å, all at 4.49 Å and none at 6.35 Å", "energy_meV_per_magnetic_atom": -86}, {"order": "parallel spins", "energy_meV_per_magnetic_atom": 0}]}, "structure": {"cell": {"a": 4.432, "c": 4.167}, "sites": [["Sc", "2e", 0, 0.5, 0.5], ["V", "1a", 0, 0, 0], ["In", "1c", 0.5, 0.5, 0], ["N", "1b", 0, 0, 0.5]], "relaxed_in": "r²SCAN", "starting_structure": "a calculated one from the Alexandria database"}, "ground_state": {"method": "r²SCAN", "program": "dft", "energy_above_hull_meV_per_atom": 38}, "notes_on_the_results": {"notes": ["By their coarse meshes of k-points, the list's energies can be several meV off.", "Spins are opposed in all of the V–V pairs at 4.17 Å and in none at 4.43 Å. The spins form alternating (001) layers, 4.2 Å apart. The pairs that N bridges at over 140° are V–N–V at 4.17 Å (180°), all opposed.", "This is the lowest state found from ten collinear starts. The list's distances and energies, per V, are from rougher runs with fewer k-points, on the structure relaxed from parallel spins. With the two compared states relaxed and with the full k-points, this state lies 140 meV per V below parallel spins. The list leaves out further states, from −83 up."]}}